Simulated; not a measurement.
{"formula": "Bi2CoTiO6", "space_group": "R3", "property": "band gap and magnetic moments under pressure", "method": {"name": "r²SCAN+U (U = 2.3 eV on Co and 1.4 eV on Ti), from cells of slightly less and more volume with the shape and atoms relaxed, at 0 K", "program": "dft", "known_error": "In our tests of r²SCAN on nine mostly stiff crystals without moments, the gap's dE/d ln V was on average 1.0 eV from the measured one and its dE/dP 7 meV per GPa, though a soft crystal's error per GPa can be many times that, and those tests say nothing of a magnet's slopes."}, "notes": ["The slopes leave out spin–orbit coupling, which can change them.", "The remaining notes are on the crystal's structure and ground state.", "In our tests on oxides, the gap in r²SCAN with a U missed measured ones by 0.5 eV on average, and was about as often too wide as too narrow.", "With spin–orbit coupling a gap in r²SCAN+U is usually too narrow, so it needn't be nearer the real one than the gap without.", "r²SCAN+U can choose the wrong magnetic order, or give one to a crystal that really has none."], "structure": {"cell": {"a": 5.615, "c": 13.967}, "sites": [["Bi", "3a", 0, 0, 0], ["Bi", "3a", 0, 0, 0.4952], ["Co", "3a", 0, 0, 0.7211], ["Ti", "3a", 0, 0, 0.2188], ["O", "9b", 0.1006, 0.7342, 0.7835], ["O", "9b", 0.1029, 0.337, 0.2808]], "relaxed_in": "r²SCAN+U (U = 2.3 eV on Co and 1.4 eV on Ti)", "starting_structure": "a calculated one from the Alexandria database"}, "values": {"gap_slope_with_pressure_meV_per_GPa": -44.7, "gap_slope_with_log_volume_eV": 4.32, "least_direct_gap_slope_with_log_volume_eV": 2.01, "log_moment_slope_with_log_volume": 0.02, "hydrostatic_bulk_modulus_GPa": 96.7}, "ground_state": {"method": "r²SCAN+U", "program": "dft", "energy_above_hull_meV_per_atom": 22, "band_gap_eV": 2.77, "band_gap_with_spin_orbit_eV": 2.45, "magnetic_order": "antiferromagnetic"}, "notes_on_the_results": {"notes": ["With 2% less and more volume (steps of 0.02 in ln V), and the shape and atoms relaxed, in the same magnetic order, the pressure changes by +2.09 and −1.78 GPa, which is a bulk modulus of 96.7 GPa. Each 1% of volume changes a by 0.21% and c by 0.58%.", "The r²SCAN+U gap changes by −89 meV when squeezed and by +84 meV when stretched, so dE/d ln V is 4.32 eV and dE/dP is −44.7 meV per GPa.", "The least direct gap changes by −42 meV when squeezed and by +38 meV when stretched, so its dE/d ln V is 2.01 eV and its dE/dP is −20.8 meV per GPa.", "The integral of the spin density's size, which is 0.30 μB per atom, changes by −0.05% when squeezed and by +0.04% when stretched, so d ln m/d ln V is 0.02."]}, "run_times": {"this_property": ["r²SCAN+U relaxation in a fixed cell, 5 runs (20 atoms, 196 k-points, spin-polarised): from 45 s (3 steps) to 2.0 min (7 steps) on 16 vCPUs (AMD EPYC), summing to 6.6 min.", "r²SCAN+U single point with band energies, 3 runs (20 atoms, 196 k-points, spin-polarised): from 24 s (bands at 37 k-points) to 33 s (bands at 43 k-points) on 16 vCPUs (AMD EPYC), summing to 90 s.", "Together these used 2.2 vCPU-hours."]}}